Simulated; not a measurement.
{"formula": "In7AlP8", "space_group": "F-43m", "property": "point defect", "of": {"defect": "Al on In's site", "site": ["In", "4a", 0, 0, 0]}, "method": {"name": "r²SCAN+rVV10 supercell at one k-point, searched from several starting structures in PBEsol, corrected for its size, and set against HSE06's band edges", "program": "VASP 6.6.1, with our DFT code for the band edges and the permittivity, and pydefect 0.10.1 for the correction", "known_error": "This sort of defect wasn't checked systematically, but donors' levels deeper than 0.1 eV were 0.4 eV from measured ones on average, and anion vacancies' 0.6 eV; formation energies were 0.5 eV off for Schottky and Frenkel pairs, nearly all in halides, and a like calculation of neutral oxygen vacancies was 0.8 eV off."}, "notes": ["An electron that might trap itself beside it wasn't sought. Only the nearest neighbours are listed, so longer bonds may be left out.", "The remaining notes are on the crystal's structure and ground state.", "The gap in r²SCAN+rVV10 is typically 20 to 30% too narrow, by our tests."], "caution": "Some of these results are doubtful; see the notes after them.", "values": {"host_band_gap_eV": 1.7, "stable_charges": [0], "transition_levels": [], "formation_energy_with_fermi_level_at_valence_band_top_eV": {"0": -0.06}, "formation_energy_with_fermi_level_in_mid_gap_eV": -0.06, "growth_for_these_energies": {"favours_the_defect": "most", "chemical_potentials_from_elements_at_0_K_eV": {"Al": -1.46, "In": -0.7}, "in_equilibrium_with": ["the phases into which the crystal would decompose, in its place", "solid InAlP₂ from Alexandria"]}}, "structure": {"cell": {"a": 11.663}, "sites": [["In", "4a", 0, 0, 0], ["In", "24g", 0.0006, 0.25, 0.25], ["Al", "4b", 0.5, 0.5, 0.5], ["P", "16e", 0.3806, 0.3806, 0.3806], ["P", "16e", 0.875, 0.875, 0.875]], "relaxed_in": "r²SCAN+rVV10", "starting_structure": "an ordered model of a disordered alloy, made by putting other elements into a structure from the Materials Project or the Crystallography Open Database and relaxing it with the learned potential PET-OMat"}, "ground_state": {"method": "r²SCAN+rVV10", "program": "our DFT code", "energy_above_hull_meV_per_atom": 9, "magnetic_order": "none"}, "notes_on_the_results": {"notes": ["Charges from +2 to −2 were calculated, in a supercell of 64 atoms whose images lie 11.7 Å apart. There, at one mean-value k-point, away from Γ, VASP relaxed 16 defect structures with PBEsol, and then, with r²SCAN+rVV10, the best at each charge that the defect held. A relaxation stops, often at its first step in the second functional, once it is predicted to gain under 4 meV more in the first or 8 meV in the second, and that gain is counted. One that runs out of steps may have up to 50 meV left. The size correction (after Kumagai and Oba) uses a static permittivity of 12.0. Of two sites it is on the one that is lowest at a charge of 0, by 0.16 eV in PBEsol. Its other charges were started only there, and on another site its levels may differ.", "Aligned by the mean electrostatic potential, HSE06's valence-band top lies 0.24 eV below r²SCAN+rVV10's, and its conduction-band bottom 0.11 eV above r²SCAN+rVV10's, whose gap is 1.35 eV with the supercell's settings. Unless it is said below, a deep level stays put while those edges move, so its depth changes by that edge's shift.", "The defect is neutral at every Fermi level, with no level in the gap.", "At a charge of 0, it has 4 P at 2.37 Å, where In had 4 P at 2.52 Å.", "These energies put the crystal 9 meV per atom above its competing phases of other formulas, which is within the functional's error, so it is taken as level with them, which narrows the chemical potentials' range or fixes them.", "With the Fermi level at the valence-band top, the formation energy is 1.35 eV at a charge of +2. By these runs that charge is never stable, and in a larger cell the defect may not keep it.", "When neutral it costs about nothing, so it mixes freely with the host."]}, "run_times": {"this_property": ["Our DFT code, r²SCAN single point, 2 runs (16 atoms): 6 s (3×3×3 k-mesh) and 10 s (5×5×5 k-mesh) on 4 vCPUs (AMD EPYC).", "Our DFT code, r²SCAN single point with band energies, 3 runs (16 atoms): from 11 s (3×3×3 k-mesh, bands at 2 k-points) to 17 s (4×4×4 k-mesh, bands at 4 k-points) on 4 vCPUs (AMD EPYC), summing to 42 s.", "Our DFT code, HSE06 single point (16 atoms, 4×4×4 k-mesh): 47 s on 16 vCPUs (AMD EPYC).", "Our DFT code, r²SCAN DFPT Γ-point phonons, permittivity and Born charges with their ground state (16 atoms, 4×4×4 k-mesh, 4×4×4 k-mesh for the density and further k-points of its own for the field's response): 74 s on 16 vCPUs (AMD EPYC).", "pydefect, finite-size charge corrections, 14 runs: 2 to 3 s each on 4 vCPUs, summing to 32 s.", "Its runs, timed or not, include those on the perfect crystal, and any on an element, but not those behind its hull of competing phases."]}}